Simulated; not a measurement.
{"series": "Permittivity and gap: perovskite BaTiO₃ with 1 La for Ba in 8 formula units, made neutral, in the lowest arrangement found, stress-free", "what_changes": "what makes it neutral", "about": "These values are gathered from the members' own records, and the series may have further members that aren't given here. A pair of members is compared in the methods that have both. The methods disagree on it if two put it in opposite orders, each by more than any stated margin, and it's otherwise too close to tell if one is within that margin. Signs are counted likewise. A percentage is null where the mean size is within the margin. Agreement between methods doesn't show that they're right.", "quantities": [{"quantity": "1000 over the mean static permittivity", "methods_and_checks": ["DFT in VASP at 0 K, in small ordered cells, from structures that the learned potential PET-MAD proposed. Each functional has its own relaxations. A ferroelectric cell's permittivity is that of one frozen domain. So a dopant or strain that makes it more polar can lower it here, and yet raise it at room temperature, by bringing the Curie point nearer. No such permittivity has a check against measurements. Of the checks against measurements that bear on such cells, r²SCAN+rVV10 passed 2 and missed 3, as the members' records say. It missed the check of changes with doping and alloying. A doped cell is one arrangement in one shape of cell, either of which can decide the sign of a change."]}, {"quantity": "the permittivity between fields of ±1 MV/cm along the most polarisable axis", "methods_and_checks": ["DFT in VASP at 0 K, in small ordered cells, from structures that the learned potential PET-MAD proposed. Each functional has its own relaxations. Of the checks against measurements that bear on such cells, r²SCAN+rVV10 passed none and missed 1, as the members' records say. A doped cell is one arrangement in one shape of cell, either of which can decide the sign of a change."], "agreement": {"margin": 7.6, "all methods": {"on_each_pair's_order": {"agree": 6, "disagree": 0}}}}, {"quantity": "the gap, in eV", "methods_and_checks": ["DFT in VASP at 0 K, in small ordered cells, from structures that the learned potential PET-MAD proposed. Each functional has its own relaxations, but for the hybrids and any G₀W₀, which are on the r²SCAN+rVV10 structures. Of the checks against measurements that bear on such cells, HSE06 passed 1 and missed none, as the members' records say. A doped cell is one arrangement in one shape of cell, either of which can decide the sign of a change."], "agreement": {"margin": 0.02, "all methods": {"on_each_pair's_order": {"agree": 5, "disagree": 0, "too_close_to_tell": 1}}}}]}